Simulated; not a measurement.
{"material": "amorphous Ge₂₇Sb₂₂Te₅₁", "family": "selector and phase-change alloys", "design": {"base": "Te", "second": "Sb", "second_percent": 22, "third": "Ge", "third_percent": 27, "fourth": null, "fourth_percent": 0}, "nominal_atomic_percent": {"Ge": 27.0, "Sb": 22.0, "Te": 51.0}, "method": "One cell of this glass, which learned potentials quenched from the melt and DFT then relaxed. One cell's values scatter about the glass's. The melts were cooled under a load, which was chosen to bring six trial glasses near their measured densities. So fast a quench leaves more disorder than a real glass has, and the composition may really crystallise or unmix. VASP then calculated the cells in r²SCAN+rVV10 at one k-point, without spin. A cell counts as relaxed if no force is over 0.15 eV/Å. A learned potential proposes how the ions follow a strain or a field, and directions in which it slides are pinned. That can leave one cell's modulus a fifth too high. The moduli are Voigt's averages, an upper bound. Neighbours are counted within 0.4 Å of the sum of their covalent radii but not across four-membered rings, and their means are over the atoms. The mean bond length averages each kind of bond's median. The formation energy is from the elements' crystals and molecules, whose runs had their own cutoff and k-meshes, with no correction. The electrons' responses are plain r²SCAN's. The spectrum is of independent electrons on a finer mesh, with the empty bands raised by HSE06's shift. Tauc's line is fitted where α is 100,000 to 400,000 per cm. The index is at 1550 nm, from that spectrum alone. The index leaves out the defects' absorption, below the Tauc gap or under 0.25 eV in r²SCAN. A nearly gapless cell's index can be a fifth from the others'.", "check_against_measurements": {"summary": "Against measurements on chalcogenide films and glasses, this method's mean error, and its root-mean-square error in a change, were: density 3% low and 4% (32 cases, and 1 with no value); Young's modulus 14% low and 20% (32 cases); index 7% high and 11% (18 cases); dielectric constant κ 4% high and 24% (8 cases, and 2 with no value); Tauc gap 22% low and 29% (27 cases). Over amorphous materials of all sorts, they were 1% high and 2% for 50 bond lengths, and 1% high and 13% for 53 coordination numbers. Between like materials the Tauc gap did no better than predicting no change. There were too few cases to judge dielectric constant κ. No formation energy or thermal conductivity was compared.", "properties": {"density": {"bar": "met", "least_change_taken_as_resolved": "10%"}, "Young's modulus": {"bar": "missed, with an error in a change of 20%, against a bar of 13% and 44% for predicting no change", "least_change_taken_as_resolved": "22%"}, "refractive index": {"bar": "missed, with an error in a change of 11%, against a bar of 3.5% and 22% for predicting no change", "least_change_taken_as_resolved": "13%"}, "mean bond length": {"bar": "missed, with an error in a change of 2.7% among films, against a bar of 2% and 22% for predicting no change", "least_change_taken_as_resolved": "4%"}, "mean coordination number": {"bar": "missed, with an error in a change of 13% (15% among films), against a bar of 10% and 69% for predicting no change", "least_change_taken_as_resolved": "17%"}}, "failed": {"Tauc gap, between like materials": "an error in a change of 29%, against a bar of 9% and 24% for predicting no change"}}, "atoms_in_the_cell": {"Ge": 27, "Sb": 22, "Te": 51}, "density_g_per_cm3": 5.692, "mean_coordination": 2.92, "mean_bond_length_angstrom": 2.782, "formation_energy_ev_per_atom": 0.054, "refractive_index": 5.004, "tauc_gap_ev": 0.421, "hse06_gap_between_levels_at_gamma_ev": 0.524, "failures": ["It gave no response to a field. Its gap in r²SCAN is under 0.25 eV, which is too narrow for a finite field.", "It gave no elastic constants. The learned potential, which proposes the ions' moves, kept sliding into other minima."], "structure_from_the_learned_potential": {"cubic_cell_side_angstrom": 14.697, "positions_angstrom": {"Ge": [[9.637, 11.937, 6.93], [2.174, 2.819, 10.349], [9.804, 5.366, 12.618], [14.692, 7.506, 1.457], [13.504, 3.067, 8.364], [9.701, 2.671, 1.877], [11.122, 13.317, 14.053], [2.274, 10.364, 11.002], [8.706, 11.739, 10.968], [11.489, 8.183, 7.36], [1.728, 5.273, 10.449], [5.126, 2.442, 12.912], [9.263, 0.073, 4.389], [9.751, 6.006, 4.882], [7.786, 3.421, 5.279], [3.572, 12.197, 14.633], [6.743, 8.483, 6.895], [6.214, 12.606, 5.812], [14.675, 10.612, 8.101], [6.245, 5.512, 14.127], [6.468, 6.601, 3.131], [0.237, 6.58, 12.355], [8.209, 0.495, 8.399], [11.34, 5.058, 10.675], [3.905, 1.843, 8.78], [8.758, 4.806, 0.988], [12.678, 10.387, 6.689]], "Sb": [[10.403, 9.878, 12.392], [11.766, 5.447, 14.473], [0.702, 11.651, 3.718], [7.555, 12.986, 14.459], [2.588, 0.373, 5.645], [1.14, 7.973, 6.115], [6.994, 9.277, 0.404], [13.085, 13.103, 5.888], [13.535, 11.408, 1.5], [4.771, 7.656, 10.454], [13.357, 0.689, 2.337], [14.507, 13.8, 0.203], [0.344, 3.453, 1.014], [7.461, 8.301, 9.519], [6.545, 4.406, 7.537], [4.826, 13.478, 11.276], [8.151, 8.692, 3.018], [0.579, 4.336, 4.997], [6.706, 3.959, 2.732], [2.232, 10.608, 6.686], [12.081, 13.439, 10.041], [2.874, 9.991, 2.709]], "Te": [[2.19, 2.932, 3.14], [7.374, 12.519, 8.514], [8.281, 7.505, 12.697], [4.861, 7.44, 1.108], [1.318, 9.85, 0.311], [14.533, 5.423, 8.549], [10.358, 3.165, 4.485], [13.436, 4.916, 2.835], [2.23, 13.767, 1.733], [3.559, 14.051, 8.126], [1.593, 5.837, 14.613], [8.617, 5.858, 8.764], [6.254, 11.197, 12.308], [6.346, 2.04, 9.765], [3.173, 8.647, 12.748], [10.962, 3.066, 9.017], [9.251, 8.929, 6.093], [5.831, 11.606, 1.697], [11.696, 1.817, 0.39], [2.351, 7.339, 3.649], [11.678, 13.201, 3.149], [3.607, 2.975, 6.408], [3.249, 6.313, 8.514], [12.795, 11.848, 12.474], [7.941, 0.697, 1.992], [3.982, 10.395, 8.997], [14.641, 1.516, 10.084], [8.384, 12.226, 4.292], [11.558, 7.616, 9.992], [5.361, 10.101, 5.369], [7.105, 0.935, 5.945], [13.827, 9.242, 4.476], [5.114, 14.512, 13.929], [2.096, 12.807, 11.921], [10.489, 7.233, 2.577], [12.14, 6.032, 6.065], [11.052, 10.985, 9.223], [5.497, 6.487, 5.637], [4.634, 3.576, 0.626], [14.598, 13.136, 8.64], [13.833, 2.096, 5.962], [9.862, 10.947, 0.286], [4.884, 5.161, 11.811], [12.755, 8.039, 14.057], [10.932, 14.495, 7.158], [4.506, 13.761, 4.052], [8.42, 3.284, 13.337], [0.054, 9.234, 10.296], [2.446, 1.892, 12.735], [13.346, 4.286, 12.312], [9.369, 14.12, 12.032]]}}, "structure_relaxed_by_dft": {"cubic_cell_side_angstrom": 14.815, "positions_angstrom": {"Ge": [[9.646, 12.052, 7.006], [2.184, 2.879, 10.306], [9.794, 5.478, 12.71], [0.127, 7.275, 2.181], [13.582, 2.958, 8.48], [9.762, 2.807, 2.06], [11.482, 13.069, 14.152], [2.392, 10.429, 10.912], [8.79, 11.863, 10.985], [11.518, 8.248, 7.389], [1.601, 5.31, 10.642], [5.513, 2.575, 12.918], [9.292, 0.027, 4.458], [9.864, 6.098, 4.841], [7.872, 3.471, 5.281], [3.457, 12.197, 14.487], [6.66, 8.613, 7.015], [5.985, 12.761, 5.889], [14.766, 10.731, 8.126], [6.118, 5.707, 14.422], [6.514, 6.472, 3.189], [14.759, 6.662, 12.6], [8.342, 0.632, 8.49], [11.445, 5.027, 10.879], [3.873, 1.969, 8.653], [8.555, 4.793, 1.026], [12.716, 10.503, 6.723]], "Sb": [[10.988, 9.56, 12.479], [11.507, 5.698, 0.029], [1.263, 12.509, 3.421], [7.733, 12.976, 14.359], [2.582, 0.434, 5.572], [0.989, 8.039, 6.169], [6.669, 9.299, 0.471], [13.161, 13.142, 5.829], [13.993, 11.602, 1.587], [4.94, 7.654, 10.457], [13.403, 0.52, 2.6], [14.382, 14.088, 0.147], [0.196, 3.499, 0.935], [7.813, 8.391, 9.652], [6.598, 4.532, 7.522], [4.655, 14.06, 11.503], [8.031, 8.733, 3.006], [0.653, 4.168, 5.114], [6.559, 3.723, 2.739], [2.224, 10.62, 6.657], [12.248, 13.426, 10.017], [2.887, 10.143, 2.753]], "Te": [[2.008, 2.747, 3.02], [7.515, 12.769, 8.694], [8.377, 7.679, 12.624], [4.68, 7.432, 1.373], [1.51, 10.192, 0.239], [14.777, 5.264, 8.457], [10.506, 3.271, 4.625], [13.51, 4.919, 2.929], [2.263, 14.16, 1.238], [3.604, 14.253, 8.092], [1.473, 5.95, 0.011], [8.747, 5.869, 8.768], [6.324, 11.488, 12.303], [6.348, 2.2, 9.702], [3.357, 8.706, 12.613], [11.045, 2.945, 9.289], [9.198, 9.087, 6.243], [5.383, 11.483, 1.823], [11.807, 1.835, 0.695], [2.251, 6.806, 3.931], [11.747, 13.089, 3.278], [3.637, 3.068, 6.221], [3.151, 6.341, 8.693], [13.104, 11.696, 12.456], [8.067, 0.751, 2.104], [4.043, 10.49, 8.873], [14.734, 1.56, 10.342], [8.23, 12.387, 4.421], [11.972, 7.503, 10.072], [5.429, 10.156, 5.254], [7.232, 0.992, 6.031], [14.275, 9.656, 4.398], [5.445, 14.764, 14.154], [2.091, 12.856, 11.939], [10.545, 7.528, 2.582], [12.276, 6.169, 5.977], [11.249, 10.942, 9.201], [5.483, 6.582, 5.702], [4.576, 3.639, 0.462], [14.809, 13.252, 8.785], [13.955, 1.898, 6.105], [10.023, 10.852, 0.117], [4.793, 5.335, 12.115], [12.833, 8.165, 14.334], [11.126, 14.516, 7.292], [4.554, 14.113, 3.929], [8.518, 3.331, 13.507], [0.185, 9.232, 10.256], [2.874, 1.615, 12.515], [13.27, 4.338, 12.754], [9.524, 14.185, 12.411]]}}, "run_times": ["melt and quench on a learned NEP in LAMMPS, and an anneal on PET-MAD-S 1.6, 6 runs (100 atoms): 1,056 to 1,284 s each on 4 vCPUs (AMD EPYC).", "r²SCAN+rVV10 relaxation in VASP, 6 runs (100 atoms): 553 to 2,122 s each on 16 vCPUs (AMD EPYC, Intel Xeon).", "r²SCAN response to a field in VASP (100 atoms): 2,384 s on 16 vCPUs (AMD EPYC).", "r²SCAN+rVV10 force constants in VASP (100 atoms): 596 s on 16 vCPUs (AMD EPYC).", "r²SCAN+rVV10 elastic constants in VASP, 5 runs (100 atoms): 932 to 1,455 s each on 16 vCPUs (AMD EPYC, Intel Xeon).", "HSE06 levels in VASP, 4 runs (100 atoms): 183 to 254 s each on 16 vCPUs (AMD EPYC).", "r²SCAN optical spectrum in VASP, 4 runs (100 atoms): 362 to 651 s each on 16 vCPUs (AMD EPYC, Intel Xeon).", "r²SCAN response to a field in VASP, with no result, 3 runs: 64 to 7,663 s each on 16 vCPUs (AMD EPYC, Intel Xeon).", "r²SCAN+rVV10 elastic constants in VASP, with no result: 334 s on 16 vCPUs (Intel Xeon)."]}